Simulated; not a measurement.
{"formula": "Cr4As3P", "space_group": "Pmm2", "property": "relaxed structure and formation energy", "method": {"name": "r²SCAN", "program": "dft", "known_error": "On magnetic metals in our tests, it missed measured formation enthalpies by 0.08 eV per atom and volumes by 2% on average. Its competing phases and elements may have used any of our builds. Put on one zero, their energies agreed within 0.13 meV per atom in nine of ten, but about one magnetic run in fifty ended in another state."}, "notes": ["The hull is built from a list of measured and predicted phases of these elements, in the same method. Most of those were relaxed by a learned potential and then loosely by DFT, which in a few left the potential's cell as it was.", "In our tests the cohesive energies of 22 transition metals missed by 0.4 eV per atom on average, and a compound carries its elements' errors in proportion.", "The states at the Fermi level are averaged over about 0.1 eV.", "A label such as Cr1 counts that element's sites, in the structure's order.", "Our list of phases has no other structure of this formula, so none was compared.", "r²SCAN puts the magnetic metals Cr, Fe and Co too low in energy beside many of their compounds, so one that has been made can seem unstable, most of all where that element is among its competing phases. In our tests, the formation energies of CoSb, Co₂P, Zr₂Co, HfCo₂, FeGe, FeSi and Cr₃Si lay about 0.1 to 0.2 eV per atom above measured ones, but those of Pt's alloys with Cr or Fe (CrPt₃, FePt, FePt₃ and Fe₃Pt) lay about as far below.", "r²SCAN can give a metal moments that are too large, or that the real one lacks, and can choose the wrong order.", "r²SCAN's large moments on Cr made several metals' volumes over 5% too large in our tests."], "caution": "Some of these results are doubtful; see the notes after them.", "structure": {"cell": {"a": 3.683, "b": 5.629, "c": 6.252}, "sites": [["Cr", "2g", 0, 0.255, 0], ["Cr", "2h", 0.5, 0.2566, 0.4765], ["As", "1a", 0, 0, 0.3306], ["As", "1b", 0, 0.5, 0.6566], ["As", "1c", 0.5, 0, 0.8207], ["P", "1d", 0.5, 0.5, 0.1475]], "relaxed_in": "r²SCAN", "before_relaxation": {"source": "a calculated one from the Open Quantum Materials Database", "space_group": "Pmm2", "cell": {"a": 3.184, "b": 6.208, "c": 5.573}, "sites": [["Cr", "2g", 0, 0.2605, 0], ["Cr", "2h", 0.5, 0.257, 0.4652], ["As", "1a", 0, 0, 0.3177], ["As", "1b", 0, 0.5, 0.6525], ["As", "1c", 0.5, 0, 0.8143], ["P", "1d", 0.5, 0.5, 0.149]]}}, "values": {"formation_energy_eV_per_atom": -0.436, "energy_above_hull_meV_per_atom": 10, "cohesive_energy_eV_per_atom": 3.68, "band_gap_eV": 0.0, "states_at_fermi_level_per_eV_per_atom": 0.33, "unenhanced_sommerfeld_coefficient_mJ_per_K2_per_mol_of_atoms": 0.77, "density_g_per_cm3": 5.94, "volume_Å3_per_atom": 16.2, "magnetic_order": "antiferromagnetic", "kind_of_order_is_decided_in_this_method": true, "net_moment_μB_per_formula_unit": 0.0, "dimensions_of_bonding": 3, "is_polar": true, "nearest_neighbours_Å": {"Cr–P": 2.47, "Cr–As": 2.51}, "neighbours": {"Cr1": "2 P at 2.48 Å, 4 As (1 at 2.52, 1 at 2.55 and 2 at 2.59 Å) and 2 Cr at 2.76 and 2.87 Å [CrP₂As₄ octahedron, angles 86 to 96°]", "Cr2": "1 P at 2.47 Å, 5 As (2 at 2.51, 2 at 2.56 and 1 at 2.59 Å) and 2 Cr at 2.74 and 2.89 Å [CrPAs₅ octahedron, angles 86 to 94°]", "As1": "6 Cr (4 at 2.51 and 2 at 2.52 Å)", "As2": "6 Cr (2 at 2.55 and 4 at 2.56 Å)", "As3": "6 Cr at 2.59 Å", "P": "6 Cr (2 at 2.47 and 4 at 2.48 Å)"}, "lowest_mixture_of_other_formulas": [{"formula": "CrAs", "space_group": "P6_3/mmc", "share_of_atoms": 0.75, "formation_energy_eV_per_atom": -0.404, "structure_is_from": "the Materials Project"}, {"formula": "CrP", "space_group": "Pnma", "share_of_atoms": 0.25, "formation_energy_eV_per_atom": -0.571, "structure_is_from": "the Materials Project"}], "energy_above_that_mixture_meV_per_atom": 10}, "notes_on_the_results": {"notes": ["DFT reaches this structure both by itself and after a learned potential has taken the relaxation's first steps. No distortion of lower symmetry was looked for, except any that an order of spins or orbitals brings, so the crystal may be unstable against one.", "The crystal's relaxation moved far from the starting structure.", "Through its 4 As and 2 P, Cr1 shares faces with 2 Cr, edges with 6 Cr, and corners with 12 Cr (Cr–P/As–Cr 128 to 136°). Through its 5 As and 1 P, Cr2 shares faces with 2 Cr, edges with 6 Cr, and corners with 12 Cr (Cr–P/As–Cr 128 to 137°).", "The formation energy is relative to antiferromagnetic bcc Cr, black As (not its usual form) and black P (measured enthalpies usually start from red P or else from white P, which lies higher)."]}, "run_times": {"relaxation_and_ground_state": ["The learned potential PET-OMat, first guess at the structure, which DFT may not use (8 atoms): 11 s on 4 vCPUs (AMD EPYC).", "r²SCAN single point, 23 runs (8 atoms, spin-polarised): from 12 s (90 k-points) to 40 s (300 k-points, light settings) on 4 vCPUs (Intel Xeon), summing to 11 min.", "r²SCAN single point, 37 runs (spin-polarised): from 5 s (16 atoms, 112 k-points, light settings) to 53 s (16 atoms, 360 k-points) on 16 vCPUs, summing to 8.9 min.", "r²SCAN relaxation, 14 runs (spin-polarised): from 6 s (8 atoms, 128 k-points, 2 steps) to 44 s (16 atoms, 160 k-points, 5 steps) on 16 vCPUs, summing to 5.4 min.", "r²SCAN single point with band energies (16 atoms, 360 k-points, bands at 177 k-points, spin-polarised): 36 s on 16 vCPUs (AMD EPYC).", "Together these used 4.7 vCPU-hours."]}}